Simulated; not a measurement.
{"formula": "C6H4Ag2AsNO6", "space_group": "P2_1", "property": "spin–orbit splittings at the band edges", "method": {"name": "r²SCAN with spin–orbit coupling", "program": "dft", "known_error": "In our tests on 11 semiconductors with no atom heavier than tellurium, r²SCAN's split-off energies were typically 5% under the measured ones (in Carrier and Wei, arXiv:cond-mat/0403409), while its gaps are usually too narrow, and its spin splittings have had only one test against measurement (Sakano et al., arXiv:1205.3005)."}, "notes": ["The bands, and so the gap, were made self-consistent with spin–orbit coupling, with no atom moved.", "Coordinates of k are in the reciprocal axes of the conventional cell.", "The remaining notes are on the crystal's structure and ground state.", "r²SCAN+rVV10 puts Cu's and Ag's filled d levels too high, so such a compound's gap is typically 0.6 to 1.1 eV too narrow, and can close."], "values": {"r²SCAN_gap_without_the_coupling_eV": 0.96, "r²SCAN_gap_with_the_coupling_eV": 0.94, "valence_top_at": "near k = (0, 0.48, 0)", "conduction_bottom_at": "near k = (0, 0.48, 0)", "valence_spin_splitting_meV": 6, "conduction_spin_splitting_meV": 0}, "structure": {"cell": {"a": 10.426, "b": 5.538, "c": 16.339, "beta": 92.66}, "sites": [["Ag", "2a", 0.1918, 0, 0.4064], ["Ag", "2a", 0.1476, 0.512, 0.5561], ["Ag", "2a", 0.345, 0.5803, 0.4386], ["Ag", "2a", 0.3061, 0.0969, 0.5772], ["C", "2a", 0.0279, 0.8893, 0.7307], ["C", "2a", 0.033, 0.6109, 0.8745], ["C", "2a", 0.0567, 0.2978, 0.1375], ["C", "2a", 0.0607, 0.4313, 0.2086], ["C", "2a", 0.1225, 0.5734, 0.813], ["C", "2a", 0.1209, 0.7146, 0.7422], ["C", "2a", 0.3802, 0.0403, 0.1275], ["C", "2a", 0.4011, 0.9844, 0.2104], ["C", "2a", 0.4345, 0.2495, 0.0932], ["C", "2a", 0.4704, 0.8444, 0.7729], ["C", "2a", 0.475, 0.1365, 0.26], ["C", "2a", 0.4898, 0.8984, 0.8548], ["As", "2a", -0.0015, 0.0363, 0.6257], ["As", "2a", 0.5066, 0.0511, 0.3727], ["O", "2a", -0.0079, 0.3406, 0.6347], ["O", "2a", 0.0273, 0.4779, 0.9416], ["O", "2a", 0.1441, 0.4272, 0.411], ["O", "2a", 0.1128, 0.9463, 0.5622], ["O", "2a", 0.2137, 0.2493, 0.8822], ["O", "2a", 0.2578, 0.6981, 0.1089], ["O", "2a", 0.2844, 0.3409, 0.7637], ["O", "2a", 0.2809, 0.9297, 0.0041], ["O", "2a", 0.3844, 0.1527, 0.4286], ["O", "2a", 0.3539, 0.6724, 0.592], ["O", "2a", 0.4168, 0.313, 0.0151], ["O", "2a", 0.5106, 0.7453, 0.3763], ["N", "2a", 0.2125, 0.3793, 0.8194], ["N", "2a", 0.3019, 0.879, 0.0778], ["H", "2a", 0.0948, 0.3535, 0.9381], ["H", "2a", 0.1338, 0.5693, 0.2175], ["H", "2a", 0.1235, 0.3332, 0.0902], ["H", "2a", 0.1916, 0.6789, 0.697], ["H", "2a", 0.3606, 0.8195, 0.2338], ["H", "2a", 0.3587, 0.1909, 0.9893], ["H", "2a", 0.4127, 0.9655, 0.7342], ["H", "2a", 0.4474, 0.0586, 0.88]], "relaxed_in": "r²SCAN+rVV10", "starting_structure": "a measured one from the Crystallography Open Database"}, "ground_state": {"method": "r²SCAN+rVV10", "program": "dft", "energy_above_hull_meV_per_atom": 433, "magnetic_order": "none"}, "notes_on_the_results": {"notes": ["Without the coupling, neither edge is a threefold level that lies clear of the other bands, so no split-off energy is given.", "Spins at the valence edge: the band's two branches lie 6.0 meV apart. The edge lies 0.024 Å⁻¹ from the zone-boundary point k = (0, 0.5, 0), where time reversal makes them meet, and 3.4 meV higher than the band there. At that point another level lies only 5.5 meV away, so no one linear coefficient describes it. In the directions that were tried, a step of 0.004 Å⁻¹ parts the two levels nearest the gap as an α of up to 0.26 eV Å would, which doesn't count.", "Spins at the conduction edge: the band's two branches lie within 1 meV of each other. At the zone-boundary point k = (0, 0.5, 0) the level is fourfold, or nearly, so no one linear coefficient describes it."]}, "run_times": {"this_property": ["r²SCAN single point, 2 runs (80 atoms): 12 s (12 k-points) and 30 s (48 k-points) on 16 vCPUs (AMD EPYC).", "r²SCAN single point with band energies, 4 runs (80 atoms, 30 k-points): from 27 s (bands at 15 k-points) to 82 s (bands at 23 k-points) on 16 vCPUs, summing to 4.1 min.", "r²SCAN+SOC single point with band energies (80 atoms, 24 k-points, with a search for the band edges over many further k-points): 5.9 min on 16 vCPUs (AMD EPYC).", "Together these used 2.8 vCPU-hours."]}}